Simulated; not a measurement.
{"material": "a (101) superlattice of rutile TiO₂ and SnO₂, with 1 and 3 planes of cations in turn, stress-free", "wanted": "its permittivity, soft modes and gap, as a capacitor's dielectric", "series": ["a (hkl) superlattice of rutile TiO₂ and SnO₂, with 1 and 3 planes of cations in turn, stress-free: the layers' plane changes", "a (101) superlattice of rutile TiO₂ and SnO₂, stress-free: the number of planes of each changes", "a (101) superlattice of rutile TiO₂ and another oxide, with 1 and 3 planes of cations in turn, stress-free: that oxide changes"], "method": "Plane-wave PAW DFT in VASP 6.6.1 (a patched build, r10), at 0 K and without spin, in a neutral periodic cell, Ti₄Sn₁₂O₃₂. It has a cutoff of 600 eV, mostly the GW potentials, a correction for Pulay stress, and 32 k-points, moved a quarter of a step off Γ. The learned potential PET-MAD searched for distortions from 34 shaken starts, and PBEsol relaxed its lowest minimum. Each functional relaxed the atoms and the lattice itself, and went on downhill wherever a vibration at Γ was unstable, alone or with a strain, whose stiffness was taken from the learned potential. So only distortions with this cell's period were tried. Force constants are by central differences: along all 141 directions in PBEsol, and along the soft and polar ones (20 in r²SCAN+rVV10 and 17 in the LDA) in the others, with PBEsol's between the rest. Optical permittivities and Born charges are by perturbation theory, which VASP doesn't have for meta-GGAs. So each permittivity that is labelled r²SCAN+rVV10 has that functional's structure and forces, but PBEsol's optical part and Born charges on that structure. For fields of 1 MV/cm, the atoms are relaxed at fixed strain under the field's forces on their zero-field Born charges, with the symmetry that the field leaves. Gaps are on a finer mesh through Γ. A hybrid's is for the r²SCAN+rVV10 structure, as PBEsol's gap there plus the hybrid's change from it on a coarse mesh. The dielectric-dependent hybrid is PBE0 with its share of exact exchange set to 1 over PBEsol's mean optical permittivity there.", "definitions": "Permittivities are relative and at fixed strain, for one domain with classical ions at 0 K, and have no part from moving walls, hopping defects or carriers. a, b and c are the conventional axes of the ideal rutile structure, as this cell deforms them. Where it shears them, values along a, b and c are along the three perpendicular directions that lie nearest to them. A mean is a third of the trace. A numerical range is for every force constant being 0.1 eV/Å² stiffer or softer, and a permittivity is given as over a value where a direction that carries a dipole is too flat to resolve. The permittivity between two fields is the change in electric displacement over the change in field, each applied to the relaxed cell. An axis's soft mode is the lowest transverse vibration that gives at least a tenth of the ions' permittivity along it, or else the one that gives most. Where several give about a tenth, a slight change in the forces can change which that is. A negative frequency is an imaginary one. A polar distortion is one that allows a polarisation which the ions on their ideal sites wouldn't, and may be only a dopant's off-centring. Shifts are from the nearest ideal sites, less the anions' mean shift. Their polarisation has no part from the electrons, and includes that of the atoms that move around a dopant or vacancy, which isn't ferroelectricity. Space groups hold within 0.012 Å, and coordinations are Hoppe's effective ones. A cell's framework is the bonds of the cations on Ti's sites, up to 1.3 times each one's mean length. The cell counts as its phase while it keeps most of the ideal framework's bonds, gains few others, and keeps roughly its shape, so it may be tilted, distorted, or rebuilt around a dopant.", "known_errors": ["Against measurements, where the first method is judged by marks that were set beforehand. In these checks alone, a cell with any polar distortion counts as having a 1/ε of 0, since none of the measured crystals is ferroelectric.", "1/ε of rutile, anatase, SnO₂ and GeO₂ at room temperature, in r²SCAN+rVV10, PBEsol and the LDA: 7 values are off by a mean 27%, 31% and 21%, or with signs −23%, −31% and −19% (mark 20%). That misses.", "1/ε of rutile, titanates and BaZrO₃ under 50 K, in r²SCAN+rVV10, PBEsol and the LDA: 6 values are off by a mean 32%, 49% and 31%, or with signs −27%, −49% and −2.7% (mark 20%). That misses.", "1/ε between undoped oxides or their axes, in r²SCAN+rVV10, PBEsol and the LDA: 20 changes are off by 23%, 24% and 26% of their mean size (mark 50%); the sign is right in 20, 20 and 20 of 20 (mark 80%). That passes. Scored again afterwards, with each polar cell's own permittivity: 20 changes are off by 24%, 26% and 26% of their mean size; the sign is right in 20, 19 and 20 of 20.", "SrTiO₃'s permittivity between ±1 MV/cm at room temperature, from a fit that is probably extrapolated, and which of two directions in rutile a field lowers more, in r²SCAN+rVV10, PBEsol and the LDA: 1 value is off by 39%, 54% and 17%, or with signs 39%, 54% and 17% (mark 30%); the sign is right in 1, 1 and 1 of 1 (mark 100%). That misses.", "Undoped oxides' soft modes at room temperature, in r²SCAN+rVV10, PBEsol and the LDA: 11 values are off by a mean 17%, 27% and 15%, or with signs −14%, −27% and −9% (mark 15%). That misses.", "Undoped oxides' lattice constants at room temperature, in r²SCAN+rVV10, PBEsol and the LDA: 12 values are off by a mean 0.2%, 0.3% and 1.2%, or with signs −0.2%, −0.3% and −1.2% (mark 0.5%). That passes.", "Undoped oxides' optical permittivity, which for the first method is PBEsol's on its structure, in r²SCAN+rVV10, PBEsol and the LDA: 7 values are off by a mean 15%, 16% and 15%, or with signs 15%, 16% and 15% (mark 10%). That misses.", "Undoped oxides' gaps, mostly optical ones, in HSE06, the dielectric-dependent hybrid, r²SCAN+rVV10, PBEsol and the LDA: 18 values are off by a mean 8%, 6%, 29%, 42% and 40%, or with signs −2.6%, 3.0%, −29%, −42% and −40% (mark 10%); 11 changes are off by 38%, 20%, 38%, 48% and 43% of their mean size (mark 50%); the sign is right in 10, 11, 10, 9 and 10 of 11 (mark 80%). That passes.", "No superlattice has a check against measurements.", "Undoped rutile TiO₂ is much too soft here. Its permittivity in r²SCAN+rVV10 is about 270 along a and 440 along c, against a measured 90 and 167 at room temperature, and 115 and 251 at 4 K (Samara and Peercy). So it probably turns polar too readily with strain or dopants. In PBEsol even the stress-free crystal distorts, by its vibration at (½, ½, ¼), which the real one doesn't.", "A ferroelectric cell's permittivity is that of one frozen domain. So a dopant or strain that makes it more polar can lower it here, and yet raise it at room temperature, by bringing the Curie point nearer. No such permittivity has a check against measurements.", "A finer k-mesh moved a soft mode's force constant by up to 0.1 eV/Å² in rutile, anatase and SrTiO₃, which is about 3% of a permittivity of 100, and 30% of one of 1,000. Equivalent axes can differ by as much. Four cases were repeated whole on finer meshes, which moved their gaps by under 1%.", "In the first 63 repeats in Quantum ESPRESSO, with other potentials, PBEsol's 1/ε differed by a median 3%. Soft crystals differed more: KTaO₃'s permittivity was about 330 here and 2,500 there, and BaO's 109 and 75.", "The learned potential slightly favours polar forms. Of the first 135 cells that were searched again from another seed, two ended lower, by 1 and 4 meV per formula unit. "], "static_permittivity_normal_to_the_layers": {"r²SCAN+rVV10": 14.5, "PBEsol": 15.4, "LDA": 14.8}, "static_permittivity_along_a_b_c": {"r²SCAN+rVV10": [23.0, 32.6, 16.8], "PBEsol": [21.2, 29.2, 16.2], "LDA": [25.1, 34.3, 17.6]}, "mean_static_permittivity": {"r²SCAN+rVV10": 24.2, "PBEsol": 22.2, "LDA": 25.7}, "principal_static_permittivities": {"r²SCAN+rVV10": [14.4, 25.4, 32.6], "PBEsol": [15.1, 22.3, 29.2], "LDA": [14.7, 28.0, 34.3]}, "optical_permittivity_along_a_b_c": {"PBEsol on the r²SCAN+rVV10 structure": [4.9, 4.98, 5.44], "PBEsol": [4.89, 4.99, 5.46], "LDA": [4.85, 4.93, 5.39]}, "normal to the layers": {"static_permittivity's_numerical_range": {"r²SCAN+rVV10": [14.5, 14.6], "PBEsol": [15.3, 15.5], "LDA": [14.7, 14.9]}, "permittivity_between_fields_of_±1_MV_per_cm": {"r²SCAN+rVV10": 14.5, "PBEsol": 15.4, "LDA": 14.8}, "polarisation_gained_in_each_field_uC_per_cm2": {"r²SCAN+rVV10": [1.2, 1.2], "PBEsol": [1.27, 1.27], "LDA": [1.22, 1.22]}, "energy_stored_in_each_field_J_per_cm3": {"r²SCAN+rVV10": [0.6, 0.6], "PBEsol": [0.63, 0.63], "LDA": [0.61, 0.62]}}, "soft_mode_along_a_b_c_per_cm": {"r²SCAN+rVV10": [229, 95, 402], "PBEsol": [217, 94, 384], "LDA": [218, 92, 397]}, "its_share_of_the_ions'_permittivity": {"r²SCAN+rVV10": [0.25, 0.41, 0.21], "PBEsol": [0.21, 0.28, 0.22], "LDA": [0.35, 0.41, 0.16]}, "the_cell's_lowest_and_highest_optical_vibration_per_cm": {"PBEsol": [94, 753]}, "gap_eV": {"r²SCAN+rVV10": 2.38, "PBEsol": 1.62, "LDA": 1.82, "HSE06": 3.48, "dielectric-dependent hybrid": 3.68}, "dielectric-dependent_hybrid's_share_of_exact_exchange": 0.196, "space_group": {"r²SCAN+rVV10": "Pc, with a polar distortion", "PBEsol": "Pc, with a polar distortion", "LDA": "Pc, with a polar distortion"}, "a_b_c_A": {"r²SCAN+rVV10": [4.704, 4.714, 3.147], "PBEsol": [4.724, 4.732, 3.153], "LDA": [4.676, 4.69, 3.132]}, "angles_deg": {"r²SCAN+rVV10": [90.0, 90.1, 90.0], "PBEsol": [90.0, 90.1, 90.0], "LDA": [90.0, 90.1, 90.0]}, "volume_per_formula_unit_A3": {"r²SCAN+rVV10": 34.88, "PBEsol": 35.24, "LDA": 34.34}, "mean_polar_shift_of_Ti_along_a_b_c_A": {"r²SCAN+rVV10": [0.124, 0.0, -0.058], "PBEsol": [0.147, 0.0, -0.067], "LDA": [0.118, 0.0, -0.055]}, "polarisation_of_the_ions'_shifts_by_formal_charges_uC_per_cm2": {"r²SCAN+rVV10": 6.6, "PBEsol": 7.5, "LDA": 6.2}, "what_explains_them_in_r²SCAN+rVV10": {"by_element": {"Ti": {"mean_bond_A": 1.958, "shortest_bond_A": 1.879, "coordination": 5.6, "largest_shift_A": 0.14, "mean_PBEsol_born_charge_along_a_b_c_e": [5.48, 5.93, 5.68]}, "Sn": {"mean_bond_A": 2.057, "shortest_bond_A": 2.04, "coordination": 6.0, "largest_shift_A": 0.07, "mean_PBEsol_born_charge_along_a_b_c_e": [4.19, 4.16, 4.89]}, "O": {"largest_shift_A": 0.12, "mean_PBEsol_born_charge_along_a_b_c_e": [-2.26, -2.3, -2.54]}}, "framework's_bonds": {"ideal": 96, "lost": 0, "new": 0}, "valence_edge": {"over_the_mean_potential_at_the_oxygen_cores_eV": 122.6, "elements'_shares": {"O": 0.99}}, "conduction_edge": {"over_the_mean_potential_at_the_oxygen_cores_eV": 124.98, "elements'_shares": {"Sn": 0.42, "O": 0.39, "Ti": 0.19}}}, "changes": {"from": "rutile TiO₂, stress-free", "1000 over the mean static permittivity": {"r²SCAN+rVV10": 38.3, "PBEsol": 43.0, "LDA": 34.8, "methods_agree_on_the_sign": "yes"}, "the gap, in eV": {"r²SCAN+rVV10": 0.17, "PBEsol": -0.25, "LDA": -0.02, "HSE06": 0.08, "dielectric-dependent hybrid": 0.68, "methods_agree_on_the_sign": "no"}}, "r²SCAN+rVV10_structure": {"cell_A": [[0.0, 4.714, 0.0], [9.403, 0.0, 6.286], [9.413, 0.0, -6.302]], "fractional_positions": {"Ti": "0.4966 0.0019 0.2602; 0.0034 0.0019 0.0102; 0.4966 0.0019 0.7602; 0.0034 0.0019 0.5102", "Sn": "0.4986 0.2436 0.0030; 0.4986 0.2436 0.5030; 0.0014 0.2436 0.2530; 0.5003 0.4997 0.2495; 0.9997 0.4997 0.9995; 0.5000 0.7556 0.9955; 0.0014 0.2436 0.7530; 0.5003 0.4997 0.7495; 0.9997 0.4997 0.4995; 0.5000 0.7556 0.4955; 0.0000 0.7556 0.2455; 0.0000 0.7556 0.7455", "O": "0.2055 0.0696 0.3335; 0.2945 0.0696 0.0835; 0.6863 0.1659 0.1809; 0.1920 0.3224 0.0772; 0.2055 0.0696 0.8335; 0.2945 0.0696 0.5835; 0.6863 0.1659 0.6809; 0.8137 0.1659 0.4309; 0.1920 0.3224 0.5772; 0.3080 0.3224 0.3272; 0.6918 0.4211 0.4256; 0.8082 0.4211 0.1756; 0.1916 0.5778 0.3235; 0.3084 0.5778 0.0735; 0.6922 0.6772 0.1714; 0.1855 0.8335 0.0665; 0.8137 0.1659 0.9309; 0.3080 0.3224 0.8272; 0.6918 0.4211 0.9256; 0.8082 0.4211 0.6756; 0.1916 0.5778 0.8235; 0.3084 0.5778 0.5735; 0.6922 0.6772 0.6714; 0.8078 0.6772 0.4214; 0.1855 0.8335 0.5665; 0.3145 0.8335 0.3165; 0.7024 0.9317 0.4134; 0.7976 0.9317 0.1634; 0.8078 0.6772 0.9214; 0.3145 0.8335 0.8165; 0.7024 0.9317 0.9134; 0.7976 0.9317 0.6634"}}, "run_times": ["a search with the learned potential PET-MAD, 3 runs (24 to 48 atoms): 56 to 290 s each on 16 vCPUs (AMD EPYC).", "PBEsol relaxation in VASP, 2 runs (48 atoms): 1,681 to 2,371 s each on 32 vCPUs (AMD EPYC, Intel Xeon).", "PBEsol forces on displaced atoms in VASP, 39 runs (48 atoms): 1,779 to 8,126 s each on 32 vCPUs (AMD EPYC, Intel Xeon).", "r²SCAN+rVV10 relaxation in VASP, 2 runs (48 atoms): 3,893 to 5,547 s each on 32 vCPUs (AMD EPYC).", "PBEsol permittivity and Born charges by perturbation theory in VASP, 2 runs (48 atoms): 23,619 to 29,824 s each on 32 vCPUs (AMD EPYC).", "r²SCAN+rVV10 forces on displaced atoms in VASP, 13 runs (48 atoms): 2,879 to 5,071 s each on 32 vCPUs (AMD EPYC, Intel Xeon).", "r²SCAN+rVV10 relaxation under constant forces in VASP, 3 runs (48 atoms): 6,608 to 8,505 s each on 32 vCPUs (AMD EPYC, Intel Xeon).", "a relaxation under constant forces in VASP, with no result as it passed its time limit: 7,204 s on 32 vCPUs (AMD EPYC).", "r²SCAN+rVV10 levels on a fine mesh in VASP (48 atoms): 773 s on 32 vCPUs (AMD EPYC).", "PBEsol relaxation under constant forces in VASP, 2 runs (48 atoms): 2,833 to 5,188 s each on 32 vCPUs (AMD EPYC).", "PBEsol levels on a fine mesh in VASP, 2 runs (48 atoms): 461 to 560 s each on 32 vCPUs (AMD EPYC, Intel Xeon).", "LDA relaxation in VASP (48 atoms): 4,733 s on 32 vCPUs (AMD EPYC).", "LDA forces on displaced atoms in VASP, 11 runs (48 atoms): 2,351 to 3,514 s each on 32 vCPUs (AMD EPYC).", "LDA permittivity and Born charges by perturbation theory in VASP (48 atoms): 28,005 s on 32 vCPUs (AMD EPYC).", "LDA relaxation under constant forces in VASP, 2 runs (48 atoms): 2,698 to 2,971 s each on 32 vCPUs (AMD EPYC).", "LDA levels on a fine mesh in VASP (48 atoms): 471 s on 32 vCPUs (AMD EPYC).", "HSE06 single point in VASP, 3 runs (24 to 48 atoms): 648 to 2,238 s each on 32 vCPUs (AMD EPYC, Intel Xeon).", "dielectric-dependent hybrid single point in VASP (48 atoms): 1,674 s on 32 vCPUs (Intel Xeon).", "PBEsol relaxation in VASP, 6 runs (24 atoms): 154 to 585 s each on 16 vCPUs (AMD EPYC, Intel Xeon).", "PBEsol forces on displaced atoms in VASP, 9 runs (24 atoms): 512 to 931 s each on 16 vCPUs (AMD EPYC, Intel Xeon).", "r²SCAN+rVV10 relaxation in VASP, 3 runs (24 atoms): 811 to 1,492 s each on 16 vCPUs (AMD EPYC).", "PBEsol permittivity and Born charges by perturbation theory in VASP, 2 runs (24 atoms): 1,226 to 1,533 s each on 16 vCPUs (AMD EPYC).", "r²SCAN+rVV10 forces on displaced atoms in VASP, 4 runs (24 atoms): 730 to 854 s each on 16 vCPUs (Intel Xeon).", "LDA relaxation in VASP, 2 runs (24 atoms): 320 to 877 s each on 16 vCPUs (AMD EPYC).", "LDA forces on displaced atoms in VASP, 2 runs (24 atoms): 286 to 532 s each on 16 vCPUs (AMD EPYC, Intel Xeon).", "PBEsol levels on a fine mesh in VASP, 2 runs (24 atoms): 229 to 295 s each on 16 vCPUs (AMD EPYC, Intel Xeon)."]}